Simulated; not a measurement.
{"formula": "CuPd2O4", "space_group": "Fd-3m", "property": "optical response and colour of a metal", "method": {"name": "r²SCAN+U (U = 3 eV on Cu)", "program": "dft", "known_error": "In our tests on 21 metals, its reflectance near 633 nm missed the measured one by 4 percentage points in the median, but by 19 to 28 in copper, TiN and AuAl₂, and in an earlier test by 38 in VN."}, "notes": ["The spectrum is that of independent particles, without local fields or spin–orbit coupling. The free electrons' damping isn't calculated, but taken as 0.1 eV. The transitions between bands are smeared by 0.1 eV, and their lifetimes, which would smooth peaks and dips, are left out.", "A reflectance is a flat surface's at normal incidence, and the colour is that of its mirror reflection in daylight. They and ε are means over polarisations. The film is free-standing and has that mean ε, and the sunlight is AM1.5G. The sphere is far smaller than the wavelength, and a value for a range is a mean over photon energy. The dip is the lowest clear local minimum from 390 to 750 nm, and its place is only rough.", "Correlation, which makes the electrons of a narrow d band heavier, is left out, so the real plasma energies are probably lower.", "The lowest plasmon is taken as the first energy at which ε₁ rises through zero with an ε₂ under 2, or under 5 if that zero is sharp. The strongest peak of energy loss can lie far higher."], "caution": "The crystal's structure or ground state is in some doubt; see the notes after the results.", "values": {"unscreened_plasma_energy_of_free_electrons_eV": 2.29, "lowest_plasmon_eV": 1.05, "interband_onset_eV": null, "width_of_clear_window_above_plasmon_eV": 0.0, "reflectance_percent": {"450 nm": 35, "550 nm": 58, "633 nm": 53, "650 nm": 52}, "permittivity_at_633_nm": {"ε1": 4.8, "ε2": 23}, "dip_in_reflectance": {"wavelength_nm": 460, "reflectance_percent": 35}, "interband_ε2": {"0.5 eV": 23, "0.75 eV": 9.8, "1 eV": 2.0, "1.25 eV": 0.2, "1.5 eV": 5.9, "2 eV": 21, "3 eV": 5.1, "5 eV": 8.0}, "colour_CIELAB": {"L*": 79, "a*": -11, "b*": 18, "C*": 21}, "sunlight_absorbed_by_an_opaque_piece_percent": 55, "daylight_through_a_10_nm_film_percent": 28, "absorption_of_a_small_sphere_in_water_um2_per_um3": {"400 to 700 nm": 27, "700 to 1350 nm": 6.4}, "mean_interband_ε2_from_800_to_2500_nm": 5.3}, "structure": {"origin_choice": 2, "cell": {"a": 8.641}, "sites": [["Cu", "8a", 0.125, 0.125, 0.125], ["Pd", "16d", 0.5, 0.5, 0.5], ["O", "32e", 0.2613, 0.2613, 0.2613]], "relaxed_in": "r²SCAN+U (U = 3 eV on Cu)", "starting_structure": "a calculated one from the Open Quantum Materials Database"}, "ground_state": {"method": "r²SCAN+U", "program": "dft", "energy_above_hull_meV_per_atom": 132, "magnetic_order": "none"}, "notes_on_the_results": {"notes": ["With the transitions between bands, the lowest plasmon lies at 1.05 eV, where the mean ε₁ rises through zero and ε₂, with the free electrons' part, is 1.7.", "Up to 8 eV, the mean ε₂ of the transitions between bands has local peaks of 23 at 2.0 eV, 6.9 at 3.7 eV, 8.3 at 5.0 eV and 6.8 at 5.9 eV. It is already over 1 at 0.3 eV, the lowest energy that is looked at, so no onset is given. But it falls under 1 higher up. Counting only energies below 5 eV, it stays there longest from 1.08 eV, and that stretch ends at 1.38 eV. It is over 1 at the plasmon, so no clear window, in which it would stay under 1, opens there.", "Between 0.5 and 5 eV, a small sphere of it in water absorbs with its most prominent peak at 0.98 eV, where its cross-section for each volume is 35 μm² per μm³ and ε is −3.0 + 2.9i. The sphere's plasmon needs ε₁ near −3.5 and a small ε₂.", "The remaining notes are on the crystal's structure and ground state.", "The crystal comes out as a metal with its U, which suits insulators: a U favours moments, and an order of charges or orbitals that would open a gap can be missed."]}, "run_times": {"this_property": ["r²SCAN+U single point with independent-particle optics (14 atoms, 8×8×8 k-mesh, 153 bands, k·p interpolation between the k-points): 47 s on 4 vCPUs (AMD EPYC)."]}}